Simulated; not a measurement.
{"material": "Fm-3m YB₁₂(111) on Fd-3m LaRh₂(111)", "family": "joints between two conductors", "design": {"substrate": "LaRh2", "film": "YB12", "fit": 1}, "method": "One abrupt interface between two stoichiometric slabs in vacuum, at 0 K, with the film strained to the substrate. Each crystal was relaxed beforehand in r²SCAN+rVV10 in VASP. The learned potential PET-MAD ranked its faces and endings, and with D3 chose the arrangement, and but for a ferromagnet set the film's thinning and inner displacements and each slab's far face, which DFT holds as they are. r²SCAN+rVV10 in our DFT code (PAW, 480 eV, dipole correction) relaxed up to 6 Å on each side of the interface, and the same atoms of each slab alone, for up to three pairs of endings. The values are those of the pair with the highest work of separation less what its two cuts cost in the potential.", "check_against_measurements": {"summary": "The works were compared with published values for 30 pairs. The 6 pairs of solid elements, whose values rest on estimated surface energies, were 0.27 J/m² off (root mean square), but the 24 of a metal on a carbide, nitride or boride, mostly measured as liquid drops and then raised by 28% (the median by which the solid metals' calculated surface energies exceed their liquids' measured surface tensions), were 1.3 J/m² too high on average, and their differences hardly beat predicting none (1.15 against 1.26 J/m²). The work functions of 41 faces, nearly all of elements, were 0.31 eV off, and 0.11 eV too low on average. Works between other compounds, and the distance, are unchecked. About a fifth of the library was added after this comparison: most of its magnets, ordered alloys and semimetals, every crystal of over 24 atoms, and those with Pr, Nd or a noble gas.", "properties": {"work of separation": {"bar": "missed, with an error in a change of 1.18 J/m², against a bar of 0.45 and 1.44 for predicting no change", "least_change_taken_as_resolved": "1.45 J/m²"}, "contact potential": {"bar": "missed, with an error in a change of 0.41 eV, against a bar of 0.30 and 0.82 for predicting no change", "least_change_taken_as_resolved": "0.45 eV"}}}, "warnings": ["Nothing tests whether the two crystals would react, or whether this interface could be grown. Other faces, endings or oxygen contents can give very different values."], "substrate": {"formula": "LaRh2", "space_group": "Fd-3m", "lattice_lengths_A": [7.628, 7.628, 7.628], "face": "(111)", "cells_in_the_ending": 1, "outer_planes_before_relaxing": "Rh, La at 0.6 Å, Rh₃ at 2.2 Å", "bare_work_function_eV": 3.05}, "film": {"formula": "YB12", "space_group": "Fm-3m", "lattice_lengths_A": [7.488, 7.488, 7.488], "face": "(111)", "cells_in_the_ending": 1, "outer_planes_before_relaxing": "B₆, B₃ at 1.5 Å, Y at 2.2 Å, B₃ at 2.9 Å", "bare_work_function_eV": 5.86}, "fit": "1 cell of YB₁₂(111) on 1 of LaRh₂(111), with [1-10] along [10-1], in 25.2 Å² and 57 atoms; the film is strained by +1.9% and +1.9% in the plane and −0.2% along its normal", "values": {"work_of_separation_J_per_m2": 4.43, "shortest_distance_across_A": 2.33, "contact_potential_eV": 2.81}, "standard_errors": {}, "definitions": {"work_of_separation_J_per_m2": "The energy to part the interface into two relaxed slabs, with the film still strained.", "shortest_distance_across_A": "The shortest distance between an atom of the substrate and one of the film.", "contact_potential_eV": "The film's work function less the substrate's, on the bare faces that join."}, "search": ["the learned potential PET-MAD, with D3's dispersion, relaxed 64 placings of 4 pairs of endings, and has a work of separation of 4.81 J/m² for this one", "LaRh₂ ends, before relaxing and in one cell of its face, in Rh, La at 0.6 Å, Rh₃ at 2.2 Å", "YB₁₂ ends, before relaxing and in one cell of its face, in B₆, B₃ at 1.5 Å, Y at 2.2 Å, B₃ at 2.9 Å"], "other_endings": [], "bonding": "shortest distance across 2.33 Å (B–Rh, the film's atom first); contacts within 1.17 times their covalent radii and 0.7 Å of both atoms' shortest: B–Rh 23.8 per nm² at 2.33–2.35 Å, B–La 23.8 per nm² at 2.77–2.78 Å", "structure": {"cell_A": [[5.394, 0.0, 0.0], [-2.697, 4.671, 0.0], [0.0, 0.0, 38.4]], "symbols": "La Rh Rh Rh La Rh La Rh Rh Rh La Rh La Rh Rh Rh La Rh B B B Y B B B B B B B B B B B B Y B B B B B B B B B B B B Y B B B B B B B B B", "substrate_atoms": 18, "positions_from_the_learned_potential_A": [[0.01, 3.12, 6.56], [4.07, 0.77, 8.01], [1.34, 0.76, 8.0], [2.7, 3.14, 8.01], [-0.0, 3.11, 9.75], [2.7, 1.55, 10.13], [2.69, 4.67, 10.75], [1.35, 2.34, 12.39], [-1.35, 2.34, 12.39], [2.7, -0.0, 12.39], [0.01, 0.01, 14.06], [0.01, 3.12, 14.59], [2.71, 1.57, 15.19], [-1.36, 3.89, 16.79], [1.36, 3.9, 16.79], [0.0, 1.55, 16.79], [2.69, 1.55, 18.53], [2.7, 4.67, 19.08], [0.79, 0.45, 31.84], [4.59, 0.46, 31.84], [2.69, 3.74, 31.84], [-0.01, 3.11, 31.34], [1.81, 1.04, 30.66], [3.56, 1.05, 30.66], [2.69, 2.56, 30.67], [-1.79, 3.12, 29.21], [-0.92, 4.64, 29.21], [1.77, 3.12, 29.21], [0.89, 4.64, 29.21], [0.87, 1.54, 29.2], [-0.89, 1.54, 29.2], [3.59, 2.07, 27.75], [1.79, 2.07, 27.76], [2.69, 0.5, 27.76], [2.69, 4.66, 27.08], [-0.91, 2.58, 26.38], [0.9, 2.58, 26.38], [-0.01, 4.15, 26.38], [3.6, 0.01, 24.92], [4.48, 1.53, 24.92], [1.78, 0.0, 24.92], [0.9, 1.53, 24.92], [3.57, 3.1, 24.92], [1.81, 3.1, 24.91], [0.89, 3.62, 23.47], [-0.91, 3.63, 23.47], [-0.01, 2.06, 23.47], [2.69, 1.55, 22.73], [1.78, 4.14, 22.11], [-1.8, 4.14, 22.1], [-0.01, 1.04, 22.1], [0.87, 1.56, 20.6], [1.78, 3.13, 20.6], [-0.86, 1.56, 20.58], [-1.77, 3.13, 20.59], [0.92, 4.63, 20.59], [-0.91, 4.63, 20.6]], "relaxed_positions_A": [[0.01, 3.12, 6.56], [4.07, 0.77, 8.01], [1.34, 0.76, 8.0], [2.7, 3.14, 8.01], [-0.0, 3.11, 9.75], [2.7, 1.55, 10.13], [2.69, 4.67, 10.75], [1.35, 2.34, 12.39], [-1.35, 2.34, 12.39], [2.7, 0.0, 12.39], [0.0, -0.0, 14.08], [-0.01, 3.12, 14.59], [2.71, 1.55, 15.14], [-1.33, 3.88, 16.8], [1.35, 3.88, 16.79], [0.01, 1.56, 16.79], [2.69, 1.55, 18.43], [2.69, 4.67, 19.02], [0.8, 0.46, 31.8], [4.59, 0.46, 31.79], [2.69, 3.75, 31.8], [-0.01, 3.11, 31.29], [1.81, 1.05, 30.62], [3.57, 1.05, 30.62], [2.69, 2.57, 30.63], [-1.79, 3.12, 29.17], [-0.92, 4.64, 29.17], [1.77, 3.12, 29.17], [0.9, 4.64, 29.17], [0.87, 1.55, 29.16], [-0.88, 1.55, 29.16], [3.59, 2.07, 27.71], [1.79, 2.07, 27.71], [2.69, 0.51, 27.71], [2.69, 4.66, 27.03], [-0.91, 2.58, 26.34], [0.9, 2.58, 26.34], [-0.01, 4.15, 26.34], [3.6, 0.01, 24.88], [4.48, 1.53, 24.88], [1.78, 0.01, 24.88], [0.9, 1.53, 24.87], [3.57, 3.1, 24.87], [1.81, 3.11, 24.87], [0.9, 3.62, 23.42], [-0.91, 3.64, 23.42], [-0.02, 2.06, 23.42], [2.69, 1.55, 22.69], [1.79, 4.13, 22.05], [-1.79, 4.16, 22.04], [-0.03, 1.04, 22.04], [0.87, 1.55, 20.52], [1.78, 3.13, 20.52], [-0.87, 1.57, 20.51], [-1.78, 3.13, 20.52], [0.91, 4.64, 20.53], [-0.9, 4.64, 20.52]], "largest_force_eV_per_A": 0.069}, "run_times": ["structure search with the learned potential PET-MAD and D3 (57 atoms): 173 s on 16 vCPUs (AMD EPYC).", "r²SCAN+rVV10 relaxation of a slab in our DFT code, 2 runs (18 to 57 atoms): 100 to 181 s each on 16 vCPUs (AMD EPYC).", "r²SCAN+rVV10 single point of a slab in our DFT code, 2 runs (18 to 57 atoms): 77 to 161 s each on 16 vCPUs (AMD EPYC).", "r²SCAN+rVV10 relaxation of a slab in our DFT code (39 atoms): 53 s on 16 vCPUs (AMD EPYC).", "r²SCAN+rVV10 single point of a slab in our DFT code (39 atoms): 22 s on 16 vCPUs (AMD EPYC)."]}